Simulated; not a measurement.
{"formula": "Cu2Ti3V(PO4)6", "space_group": "P1", "property": "magnetic ground state among collinear orders", "method": {"name": "r²SCAN+U (U = 1.4 eV on Ti and 1 eV on V)", "program": "dft", "known_error": "On oxides and halides with a U in our tests, it told rightly whether a magnet has a net moment or is an antiferromagnet in 158 of 184, missed measured ordered moments by 0.3 μB on average, and gave an order to 10 of 11 that really have none. Its competing phases and elements may have used one too. Put on one zero, their energies agreed within 0.13 meV per atom in nine of ten, but about one magnetic run in fifty ended in another state."}, "notes": ["The moments are spins alone, and a site's is that within a sphere whose radius is about 0.4 of its atom's shortest bond.", "A label such as Cu1 counts that element's sites, in the structure's order.", "The polarisation is averaged over about 0.1 eV.", "r²SCAN binds monovalent Cu in oxides too weakly against divalent Cu and the metal, by about 0.1 eV for each Cu atom in our test against measurement. So it makes Cu₂O unstable against CuO and Cu, though the real one is stable.", "With a U, an order of the d orbitals can distort a crystal far more than it really does."], "caution": "Some of these results are doubtful; see the notes after them.", "structure": {"cell": {"a": 8.489, "b": 8.556, "c": 8.588, "alpha": 60.17, "beta": 60.67, "gamma": 60.35}, "sites": [["Cu", "1a", 0, 0, 0], ["Cu", "1a", 0.4791, 0.5616, 0.3564], ["Ti", "1a", 0.075, 0.6428, 0.6507], ["Ti", "1a", 0.5687, 0.1437, 0.1456], ["Ti", "1a", 0.9158, 0.3629, 0.3722], ["V", "1a", 0.4228, 0.862, 0.8563], ["P", "1a", 0.2374, 0.9727, 0.2449], ["P", "1a", 0.2405, 0.5455, 0.9688], ["P", "1a", 0.2545, 0.2555, 0.5381], ["P", "1a", 0.7441, 0.7534, 0.4664], ["P", "1a", 0.7522, 0.4553, 0.0374], ["P", "1a", 0.7545, 0.0356, 0.7584], ["O", "1a", 0.0613, 0.1267, 0.3129], ["O", "1a", 0.0647, 0.4983, 0.1296], ["O", "1a", 0.0744, 0.3175, 0.4932], ["O", "1a", 0.2262, 0.9564, 0.0811], ["O", "1a", 0.229, 0.7383, 0.9537], ["O", "1a", 0.2409, 0.0939, 0.727], ["O", "1a", 0.2469, 0.5647, 0.779], ["O", "1a", 0.2534, 0.7766, 0.4087], ["O", "1a", 0.2658, 0.425, 0.5478], ["O", "1a", 0.421, 0.01, 0.1888], ["O", "1a", 0.4235, 0.3827, 0.0081], ["O", "1a", 0.4324, 0.1991, 0.375], ["O", "1a", 0.5629, 0.8026, 0.626], ["O", "1a", 0.5677, 0.6165, 0.0131], ["O", "1a", 0.5744, 0, 0.8111], ["O", "1a", 0.7424, 0.4286, 0.2354], ["O", "1a", 0.7464, 0.5909, 0.4338], ["O", "1a", 0.7499, 0.923, 0.2783], ["O", "1a", 0.7564, 0.2254, 0.5964], ["O", "1a", 0.7665, 0.0441, 0.9286], ["O", "1a", 0.7666, 0.2636, 0.0488], ["O", "1a", 0.9227, 0.6968, 0.5117], ["O", "1a", 0.9311, 0.4982, 0.8799], ["O", "1a", 0.9354, 0.8729, 0.7005]], "relaxed_in": "r²SCAN+U (U = 1.4 eV on Ti and 1 eV on V)", "starting_structure": "a calculated one from the Materials Project"}, "values": {"magnetic_order": "ferrimagnetic", "kind_of_order_is_decided_in_this_method": false, "net_moment_μB_per_formula_unit": 1.0, "magnetisation_T": 0.026, "site_moments_μB": {"Cu1": -0.42, "Cu2": -0.29, "V": 1.43}, "spin_polarisation_at_fermi_level_percent": 100, "whole_band_gap_of_the_insulating_spin_eV": 2.19, "list_of_orders": [{"order": "parallel spins on V with Cu1 and Cu2 opposed", "energy_meV_per_magnetic_atom": 0}, {"order": "spins opposed in all of the V–V pairs at 8.49 Å, all at 8.56 Å and all at 8.59 Å", "energy_meV_per_magnetic_atom": 2.8}, {"order": "spins opposed in none of the V–V pairs at 8.49 Å, none at 8.56 Å and all at 8.59 Å", "energy_meV_per_magnetic_atom": 3.3}, {"order": "spins opposed in all of the V–V pairs at 8.49 Å, all at 8.56 Å and none at 8.59 Å", "energy_meV_per_magnetic_atom": 5.8}]}, "ground_state": {"method": "r²SCAN+U", "program": "dft", "energy_above_hull_meV_per_atom": 11}, "notes_on_the_results": {"notes": ["By their coarse meshes of k-points, the list's energies can be several meV off.", "The crystal's relaxation moved far from the starting structure.", "The crystal's relaxation began in space group R3 with 36 atoms in the primitive cell, and didn't keep that symmetry.", "The magnetic order is undecided, since the lowest states are too close to rank with confidence. One of them has opposed spins and no net moment, and the values are for another.", "This is the lowest state found from 33 collinear starts. The list's distances and energies, per V, are from rougher runs with fewer k-points, on the structure relaxed from parallel spins. With the full k-points, and relaxed only where that promised a gain, the best other state whose large spins aren't parallel lies 2.8 meV per V higher. The list leaves out further states, from +9.4 up.", "The electrons with a U may settle in several states, and this is the lowest that a search found in this cell. The orbitals with a U have less symmetry than the starting structure, and the atoms were free to follow.", "The ground state's Fermi level lies less than 0.1 eV below a gap of about 1.1 eV, with 1 hole between them for every 36 atoms. It is a half-metal, with its gap in the minority spin.", "The crystal comes out as a metal with its U, which suits insulators: a U favours moments, and an order of charges or orbitals that would open a gap can be missed."]}}